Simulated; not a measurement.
{"formula": "YbIn3", "space_group": "Pm-3m", "property": "the elastic constants, and the bulk, shear and Young's moduli, in HSE06+D3", "method": {"name": "small strains in HSE06, starting from the crystal as relaxed in HSE06+D3", "program": "dft", "run_in": "HSE06+D3", "as_run": ["The DFT code strained the relaxed crystal in HSE06+D3. Its stresses are corrected for a coarse k-mesh by runs of r²SCAN+rVV10. r²SCAN+rVV10 has next to no gap there, so a second coarse mesh checks that correction."], "in_general": "The crystal is relaxed in HSE06, with D3 dispersion if its ground state is in HSE06+D3 or has layers, chains or molecules, and strained slightly along each independent direction, in its magnetic order. Each cell's atoms are relaxed on a coarse k-mesh, and r²SCAN's change of stress on a fine one corrects for that, except in magnetic, correlated or nearly gapless insulators. The moduli are Hill's means at 0 K. The DFT code relaxes the crystal and each strained cell's atoms, and gives the stresses. Our own scripts combine them and fit the constants."}, "notes": ["The DFT code strained the relaxed crystal in HSE06+D3. Its stresses are corrected for a coarse k-mesh by runs of r²SCAN+rVV10. r²SCAN+rVV10 has next to no gap there, so a second coarse mesh checks that correction."], "values": {"bulk_modulus_in_HSE06+D3_in_GPa": 54, "shear_modulus_in_HSE06+D3_in_GPa": 39, "Young's_modulus_in_HSE06+D3_in_GPa": 95}, "structure": {"cell": {"a": 4.542}, "sites": [["Yb", "1a", 0, 0, 0], ["In", "3c", 0, 0.5, 0.5]], "relaxed_in": "HSE06+D3", "starting_structure": "a measured one from the Crystallography Open Database"}, "notes_on_the_results": {"notes": ["Elastic constants in GPa (atoms relaxed under strains of about 2%): C₁₁ = 96.0, C₁₂ = 33.1, C₄₄ = 45.5.", "A polycrystal, by Hill's mean: bulk modulus 54.1 GPa, shear modulus 39.2 GPa, Young's modulus 94.8 GPa, Poisson's ratio 0.21.", "With 500 k-points on the coarse mesh in place of 256, the bulk and shear moduli are 54.5 and 41.3 GPa, and single strains' stiffnesses move by up to 9%.", "Held at HSE06+D3's lattice and not its own, and with its atoms relaxed, r²SCAN+rVV10 gives a bulk modulus of 61.7 GPa and a shear modulus of 39.1 GPa."], "on_the_method": {"caveats": ["With 500 k-points on the coarse mesh in place of 256, the bulk and shear moduli are 54.5 and 41.3 GPa, and single strains' stiffnesses move by up to 9%."]}}, "run_times": {"this_calculation": ["r²SCAN+rVV10 relaxation in a fixed cell for the elastic constants, 3 runs (4 atoms, 16×16×16 k-mesh, 1 step): 6 to 34 s each on 16 vCPUs, summing to 62 s.", "HSE06+D3 relaxation in a fixed cell for the elastic constants, 2 runs (4 atoms, 256 k-points, 1 step): 28 to 58 s each on 16 vCPUs.", "r²SCAN+rVV10 single point for the elastic constants, 4 runs (4 atoms): from 8 s (256 k-points) to 11 s (500 k-points) on 4 vCPUs (AMD EPYC), summing to 38 s.", "r²SCAN+rVV10 single point for the elastic constants, 2 runs (4 atoms, 16×16×16 k-mesh): 13 to 27 s each on 16 vCPUs (AMD EPYC).", "HSE06+D3 single point for the elastic constants, 2 runs (4 atoms, 500 k-points): 1.9 to 3.0 min each on 16 vCPUs (Intel Xeon).", "Together these used 2.2 vCPU-hours."]}}